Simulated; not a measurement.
{"formula": "NaFe(SeO4)2", "space_group": "C2/m", "property": "band gap", "method": {"name": "HSE06, without phonons or spin–orbit coupling", "program": "dft", "known_error": "In our tests on 44 magnetic insulators of 3d metals, HSE06 missed the measured gap, mostly an edge of absorption, by 0.7 eV on average, and was usually too wide."}, "notes": ["Whether the gap is direct is judged in the zone of the magnetic cell, which is twice as large as the crystal's primitive cell and folds its bands.", "Excitations within a partly filled d shell can absorb light far below this gap.", "The remaining notes are on the crystal's structure and ground state.", "r²SCAN+U can choose the wrong magnetic order, or give one to a crystal that really has none."], "structure": {"cell": {"a": 8.241, "b": 5.465, "c": 7.124, "beta": 91.63}, "sites": [["Na", "2a", 0, 0, 0], ["Fe", "2c", 0, 0, 0.5], ["Se", "4i", 0.3626, 0, 0.7251], ["O", "4i", 0.2374, 0, 0.54], ["O", "4i", 0.2804, 0, 0.9266], ["O", "8j", 0.0194, 0.2538, 0.2925]], "relaxed_in": "r²SCAN+U (U = 2.5 eV on Fe)", "starting_structure": "a measured one from the Crystallography Open Database"}, "values": {"band_gap_eV": 3.62, "gap_type": "direct", "least_direct_gap_eV": 3.62, "sizes_of_the_largest_moments_within_atomic_spheres_μB": {"Fe": 4.07}}, "ground_state": {"method": "r²SCAN+U", "program": "dft", "energy_above_hull_meV_per_atom": 0, "band_gap_eV": 2.52, "magnetic_order": "antiferromagnetic"}, "run_times": {"this_property": ["HSE06 single point with band energies (24 atoms, 30 k-points, bands at 7 k-points, spin-polarised): 2.6 min on 16 vCPUs (AMD EPYC)."]}}